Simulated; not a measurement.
{"formula": "Zr5Co4", "space_group": "C2/m", "property": "altermagnetism and spin splitting", "method": {"name": "r²SCAN", "program": "dft", "known_error": "Its classing of a given order agreed with a second analysis for all 137 antiferromagnets in our tests, so it is as sure as the calculated order and structure."}, "notes": ["The remaining notes are on the crystal's structure and ground state.", "r²SCAN puts the magnetic metals Cr, Fe and Co too low in energy beside many of their compounds, so one that has been made can seem unstable, most of all where that element is among its competing phases."], "caution": "The crystal's structure or ground state is in some doubt; see the notes after the results.", "values": {"is_altermagnet": false, "largest_spin_moment_within_a_sphere_μB": 0.52}, "structure": {"cell": {"a": 9.472, "b": 4.028, "c": 8.605, "beta": 110.63}, "sites": [["Zr", "2a", 0, 0, 0], ["Zr", "4i", 0.1133, 0, 0.3993], ["Zr", "4i", 0.241, 0, 0.8206], ["Co", "4i", 0.3835, 0, 0.3834], ["Co", "4i", 0.4516, 0, 0.1463]], "relaxed_in": "r²SCAN", "starting_structure": "a calculated one from the Alexandria database"}, "ground_state": {"method": "r²SCAN", "program": "dft", "energy_above_hull_meV_per_atom": 153, "magnetic_order": "antiferromagnetic", "kind_of_order_is_decided_in_this_method": false}, "notes_on_the_results": {"notes": ["In the calculated order, spins are parallel out to 4.03 Å, and opposed in all of the Co1–Co1 pairs at 4.25 Å and in none at 4.69 Å. That leaves out the Co atoms with smaller moments. An element's sites are numbered as they come in the structure. The real crystal's pattern can be another.", "It isn't an altermagnet, since a translation takes one spin's atoms to the other's, which makes the two spins' bands the same at every k-point. None of the orders that were searched is one.", "The remaining notes are on the crystal's structure and ground state.", "Started from a learned potential's guess instead, DFT relaxes the crystal into another form, with space group C2/m and 17.06 Å³ per atom, which is 5 meV per atom lower, and which the energy above the hull doesn't count.", "The magnetic order is undecided, since the lowest states are too close to rank with confidence. DFT often gives a metal weak moments that the real one lacks, so this one's may not be real."]}}